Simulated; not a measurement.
{"material": "WS₂ on MgPSe₃", "family": "stacked monolayers of unlike semiconductors", "design": {"first": "MgPSe3", "second": "WS2"}, "what": "The band offsets of one monolayer on another. The barrier for an electron is the second sheet's conduction edge less the first's, and for a hole the first's valence edge less the second's. Where a sheet's two faces are of different elements, the one named last faces the other sheet. A polar sheet's free structure may be given either way up. No sheet's stability was tested. Structures are Cartesian, in Å.", "method": "Each free sheet is relaxed in r²SCAN+rVV10 within its structure type, after a rough relaxation in PBEsol. Its band edges against the vacuum are HSE06's, with r²SCAN's shift by spin–orbit coupling. A slightly strained common cell, relaxed in r²SCAN+rVV10, adds the dipole that joining makes. It stands for a twisted or incommensurate stack, on which the spacing and binding depend. The sheets' mixing of states and screening of each other are left out, as are excitons, and an alloy is one ordered cell. All is in VASP, without spin polarisation.", "check_against_measurements": {"summary": "No barrier for electrons was scored against a measurement in this family. Five between dichalcogenides of Mo, W or Pt were missed by 0.07 eV on average (Baranowski 2017, Li 2021, Catanzaro 2023, Zhao 2024, Zhang 2025). The one that was found for another sheet, from MoS₂ into BN, is converted from two measurements for holes that disagree (Xing 2020, Huberich 2026), and the calculation is 1.3 eV under their mean. The barrier for holes failed its check, mostly through doubtful measurements that it missed by up to 2.8 eV, as from WSe₂ into SnS₂ (Zribi 2019). It was 0.4 to 0.5 eV too small into BN from three dichalcogenides (Ulstrup 2019, Sushko 2020, Magorrian 2022), and 0.4 too large from MoSe₂ into PbI₂ (Xiao 2020). From WS₂ into GaS it is 0.97 eV, against 0.58 for stoichiometric GaS and 0.92 for a sulphur-poor film (Lu 2021). The least change below is a guess from those misses. No binding energy was checked.", "properties": {"barrier for electrons": {"bar": "unchecked", "least_change_taken_as_resolved": "0.6 eV"}}, "failed": {"barrier for holes": "an error in a change of 1.12 eV, against a bar of 0.35 and 1.07 for predicting no change, mostly through three doubtful measurements among nine"}}, "caution": "Some of these results are doubtful; see the notes after them.", "first": {"name": "MgPSe3", "formula": "MgPSe3", "structure_type": "a honeycomb of cations around pairs of P, like FePS₃", "edges_against_the_facing_vacuum_eV": {"r2SCAN": {"valence": -6.243, "conduction": -3.747}, "HSE06": {"valence": -6.587, "conduction": -3.539}, "HSE06_with_spin_orbit_shift": {"valence": -6.573, "conduction": -3.535}}, "edges_in_this_cell's_zone": ["K", "K"], "gap_eV": 3.039, "least_direct_gap_eV": 3.039, "vacuum_rise_from_far_to_facing_side_eV": -0.0, "before_relaxing": {"symbols": ["Mg", "Mg", "Se", "Se", "Se", "Se", "Se", "Se", "P", "P"], "cell": [[6.404, 0.0, 0.0], [-3.202, 5.546027, 0.0], [0.0, 0.0, 17.430287]], "positions": [[0.0, 0.0, 8.74005], [3.202, 1.848676, 8.690238], [1.034246, 1.860877, 7.0], [-1.07331, 1.883431, 10.430287], [-2.107556, 3.719905, 7.0], [-1.034246, 5.533825, 10.430287], [1.07331, 5.511272, 7.0], [2.107556, 3.674797, 10.430287], [0.0, 3.697351, 7.608513], [0.0, 3.697351, 9.821775]]}, "relaxed": {"symbols": ["Mg", "Mg", "Se", "Se", "Se", "Se", "Se", "Se", "P", "P"], "cell": [[6.390194, -0.0, 0.0], [-3.195097, 5.53407, 0.0], [0.0, 0.0, 17.432024]], "positions": [[0.0, 0.0, 8.762135], [3.195097, 1.84469, 8.66989], [1.029954, 1.853547, 7.0], [5.315292, 1.879497, 10.432025], [-2.104855, 3.715331, 7.0], [2.165143, -0.008857, 10.432025], [1.074901, 5.499263, 7.0], [2.104855, 3.663429, 10.432025], [0.0, 3.68938, 7.608555], [0.0, 3.68938, 9.82347]]}}, "second": {"name": "WS2", "formula": "WS2", "structure_type": "trigonal prisms, like MoS₂", "edges_against_the_facing_vacuum_eV": {"r2SCAN": {"valence": -5.894, "conduction": -3.929}, "HSE06": {"valence": -6.093, "conduction": -3.777}, "HSE06_with_spin_orbit_shift": {"valence": -5.878, "conduction": -3.834}}, "edges_in_this_cell's_zone": ["K", "K"], "gap_eV": 2.044, "least_direct_gap_eV": 2.044, "vacuum_rise_from_far_to_facing_side_eV": -0.0, "before_relaxing": {"symbols": ["S", "W", "S"], "cell": [[3.1702, 0.0, 0.0], [-1.5851, 2.745474, 0.0], [0.0, 0.0, 17.166287]], "positions": [[0.0, 1.830316, 7.0], [0.0, 0.0, 8.583144], [0.0, 1.830316, 10.166287]]}, "relaxed": {"symbols": ["S", "W", "S"], "cell": [[3.173337, 0.0, 0.0], [-1.586668, 2.74819, 0.0], [0.0, 0.0, 17.126216]], "positions": [[-0.0, 1.832127, 7.0], [-0.0, 0.0, 8.563108], [-0.0, 1.832127, 10.126216]]}}, "alignment": "type I, with both carriers lowest in WS₂", "barriers_from_first_into_second_eV": {"electron": -0.242, "hole": -0.753}, "stack": {"principal_strains": [[0.017, 0.017], [-0.0162, -0.0162]], "spacing_A": 3.587, "rigid_binding_meV_per_A2": 14.57, "rise_of_second_sheet_by_the_dipole_eV": 0.058, "before_relaxing": {"symbols": ["Mg", "Mg", "Se", "Se", "Se", "Se", "Se", "Se", "P", "P", "Mg", "Mg", "Se", "Se", "Se", "Se", "Se", "Se", "P", "P", "Mg", "Mg", "Se", "Se", "Se", "Se", "Se", "Se", "P", "P", "S", "W", "S", "S", "W", "S", "S", "W", "S", "S", "W", "S", "S", "W", "S", "S", "W", "S", "S", "W", "S", "S", "W", "S", "S", "W", "S", "S", "W", "S", "S", "W", "S", "S", "W", "S", "S", "W", "S"], "cell": [[11.256434, 0.0, 0.0], [-5.628217, 9.748357, 0.0], [0.0, 0.0, 23.897241]], "positions": [[0.0, 6.498905, 8.762135], [1.876072, 3.249452, 8.66989], [1.88508, 5.451429, 7.0], [1.911472, 1.093188, 10.432025], [3.778538, 8.639568, 7.0], [-0.009007, 4.296928, 10.432025], [5.592818, 5.405717, 7.0], [3.725752, 4.358242, 10.432025], [3.752145, 6.498905, 7.608555], [3.752145, 6.498905, 9.82347], [0.0, 0.0, 8.762135], [-3.752144, 6.498905, 8.66989], [-3.743137, 8.700881, 7.0], [7.539689, 4.342641, 10.432025], [3.778537, 2.140663, 7.0], [5.61921, 7.54638, 10.432025], [-0.035399, 8.65517, 7.0], [-1.902464, 7.607694, 10.432025], [3.752145, 0.0, 7.608555], [3.752145, 0.0, 9.82347], [5.628217, 3.249452, 8.762135], [7.504289, -0.0, 8.66989], [7.513297, 2.201977, 7.0], [1.911472, 7.592093, 10.432025], [-1.84968, 5.390115, 7.0], [5.619209, 1.047476, 10.432025], [-0.035399, 2.156265, 7.0], [9.353969, 1.108789, 10.432025], [-1.876072, 3.249452, 7.608555], [-1.876072, 3.249452, 9.82347], [6.371157, 5.169157, 16.897241], [6.804097, 6.918862, 15.334133], [6.371157, 5.169157, 13.771025], [7.237037, 2.169663, 16.897241], [7.669976, 3.919368, 15.334133], [7.237037, 2.169663, 13.771025], [2.474699, 8.918525, 16.897241], [8.535856, 0.919874, 15.334133], [2.474699, 8.918525, 13.771025], [3.340579, 5.919031, 16.897241], [3.773518, 7.668736, 15.334133], [3.340579, 5.919031, 13.771025], [4.206458, 2.919536, 16.897241], [4.639398, 4.669242, 15.334133], [4.206458, 2.919536, 13.771025], [-0.555879, 9.668399, 16.897241], [5.505277, 1.669747, 15.334133], [-0.555879, 9.668399, 13.771025], [0.310001, 6.668904, 16.897241], [0.74294, 8.41861, 15.334133], [0.310001, 6.668904, 13.771025], [1.17588, 3.66941, 16.897241], [1.60882, 5.419115, 15.334133], [1.17588, 3.66941, 13.771025], [2.041759, 0.669915, 16.897241], [2.474699, 2.419621, 15.334133], [2.041759, 0.669915, 13.771025], [-2.720578, 7.418778, 16.897241], [-2.287638, 9.168483, 15.334133], [-2.720578, 7.418778, 13.771025], [-1.854698, 4.419283, 16.897241], [-1.421759, 6.168989, 15.334133], [-1.854698, 4.419283, 13.771025], [10.267615, 1.419789, 16.897241], [-0.555879, 3.169494, 15.334133], [10.267615, 1.419789, 13.771025], [5.505278, 8.168651, 16.897241], [0.31, 0.17, 15.334133], [5.505278, 8.168651, 13.771025]]}, "relaxed": {"symbols": ["Mg", "Mg", "Se", "Se", "Se", "Se", "Se", "Se", "P", "P", "Mg", "Mg", "Se", "Se", "Se", "Se", "Se", "Se", "P", "P", "Mg", "Mg", "Se", "Se", "Se", "Se", "Se", "Se", "P", "P", "S", "W", "S", "S", "W", "S", "S", "W", "S", "S", "W", "S", "S", "W", "S", "S", "W", "S", "S", "W", "S", "S", "W", "S", "S", "W", "S", "S", "W", "S", "S", "W", "S", "S", "W", "S", "S", "W", "S"], "cell": [[11.256434, 0.0, 0.0], [-5.628217, 9.748357, 0.0], [0.0, 0.0, 24.164673]], "positions": [[3e-06, 6.497972, 8.731184], [1.876564, 3.250338, 8.638511], [1.908163, 5.462922, 7.000897], [1.928996, 1.085025, 10.398456], [3.776936, 8.612171, 7.001422], [-0.031124, 4.286439, 10.412688], [5.570025, 5.419684, 7.001405], [3.7285, 4.379524, 10.414607], [3.751216, 6.49784, 7.606953], [3.751147, 6.496117, 9.820689], [-0.000828, -0.000883, 8.73063], [-3.751826, 6.498843, 8.639087], [-3.718337, 8.712961, 7.001823], [7.558124, 4.329329, 10.416668], [3.777602, 2.114646, 7.0], [5.600122, 7.531847, 10.403324], [-0.057101, 8.669878, 7.001228], [-1.89585, 7.632761, 10.406969], [3.753412, 0.001203, 7.606302], [3.754751, 0.002843, 9.819975], [5.627729, 3.248927, 8.731416], [7.504279, 0.000549, 8.63882], [7.536658, 2.214583, 7.0007], [1.9295, 7.576447, 10.411188], [-1.851157, 5.3632, 7.002337], [5.600277, 1.043218, 10.41107], [-0.058079, 2.170949, 7.001298], [9.348912, 1.128677, 10.405286], [-1.876461, 3.248741, 7.607402], [-1.878368, 3.249393, 9.821863], [6.37048, 5.166213, 17.158503], [6.802765, 6.918313, 15.580984], [6.36872, 5.170859, 13.993272], [7.236469, 2.170739, 17.156486], [7.668872, 3.919203, 15.574445], [7.238797, 2.169604, 13.989838], [2.474008, 8.919319, 17.15842], [8.536601, 0.921285, 15.576275], [2.475719, 8.922086, 13.993909], [3.340614, 5.918721, 17.156642], [3.773785, 7.670615, 15.577822], [3.340281, 5.922514, 13.99321], [4.208125, 2.919416, 17.157252], [4.638999, 4.669217, 15.574711], [4.207065, 2.916806, 13.992174], [-0.554265, 9.667438, 17.158421], [5.505582, 1.668304, 15.574655], [-0.558444, 9.663616, 13.997031], [0.310687, 6.668995, 17.158291], [0.743773, 8.417837, 15.576266], [0.308428, 6.668724, 13.992334], [1.176396, 3.67117, 17.158226], [1.608488, 5.419487, 15.574969], [1.178527, 3.666229, 13.9952], [2.042885, 0.670967, 17.164673], [2.476244, 2.419112, 15.579665], [2.042055, 0.66695, 14.007508], [-2.720648, 7.416642, 17.160546], [-2.287748, 9.166354, 15.583064], [-2.724845, 7.418327, 14.001866], [-1.856242, 4.420236, 17.156641], [-1.422478, 6.168988, 15.577288], [-1.85611, 4.420142, 13.993395], [10.266725, 1.422205, 17.161258], [-0.55528, 3.171337, 15.577377], [10.273305, 1.419794, 14.000108], [5.504672, 8.167878, 17.162311], [0.31058, 0.171005, 15.585625], [5.507375, 8.174077, 14.003398]]}}, "notes_on_the_results": {"warnings": ["One barrier is too near zero for this method to settle the type of alignment."]}, "run_times": ["r²SCAN+rVV10 relaxation of a free sheet in VASP, on 5×5 k-points (10 atoms): 981 s on 16 vCPUs (AMD EPYC).", "r²SCAN and HSE06 bands of a free sheet in VASP, on 6×6 k-points (10 atoms): 376 s on 60 vCPUs (AMD EPYC).", "r²SCAN bands of a free sheet with spin–orbit coupling in VASP, on 6×6 k-points (10 atoms): 113 s on 60 vCPUs (AMD EPYC).", "r²SCAN+rVV10 relaxation of a free sheet in VASP, on 10×10 k-points (3 atoms): 177 s on 16 vCPUs (AMD EPYC).", "r²SCAN and HSE06 bands of a free sheet in VASP, on 18×18 k-points (3 atoms): 328 s on 16 vCPUs (AMD EPYC).", "r²SCAN bands of a free sheet with spin–orbit coupling in VASP, on 36×36 k-points (3 atoms): 400 s on 16 vCPUs (AMD EPYC).", "r²SCAN+rVV10 search for the stack's spacing in VASP, on 2×2 k-points (69 atoms): 2,179 s on 60 vCPUs (AMD EPYC).", "r²SCAN+rVV10 relaxation of the stack in VASP, on 2×2 k-points (69 atoms): 952 s on 60 vCPUs (Intel Xeon).", "r²SCAN+rVV10 energy and dipole of the stack in VASP, on 2×2 k-points (69 atoms): 321 s on 60 vCPUs (Intel Xeon).", "r²SCAN+rVV10 energy and dipole of the stack's lower sheet in VASP, on 2×2 k-points (30 atoms): 250 s on 60 vCPUs (Intel Xeon).", "r²SCAN+rVV10 energy and dipole of the stack's upper sheet in VASP, on 2×2 k-points (39 atoms): 324 s on 60 vCPUs (AMD EPYC)."]}